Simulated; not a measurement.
{"material": "amorphous Be₀.₉Hf₀.₁O₁.₁ on GaN", "family": "amorphous insulators on GaN and silicon carbide", "design": {"channel": "GaN", "host": "Be", "guest": "Hf", "share": 0.1, "nitrogen": 0}, "what": "one periodic stack of amorphous Be₀.₉Hf₀.₁O₁.₁ and GaN(0001), with two interfaces", "formula": "Be63Ga120Hf7H18N120O86", "method": "Quenched from the melt with the learned potential PET-MAD, and partly relaxed in r²SCAN with the channel's inner planes held. The barriers use this stack's line-up, HSE06 edges for the channel, and dielectric-dependent PBE0 edges for the vibrating glass. The channel is two mirrored halves, whose backs are capped with hydrogen and face each other across a gap.", "check_against_measurements": {"summary": "Barriers for holes were compared with 18 photoemission values from three groups, mostly of simple oxides on GaN. A change of insulator within one group's values was 0.63 eV off, against 1.03 eV for predicting no change, but among the metal oxides alone it was hardly better than predicting no change. Barriers for electrons failed the same check (1.6 eV off, no better than no change), and oxynitrides, the interface's own dipole and the other properties are unchecked.", "properties": {"barrier for holes": {"bar": "missed, with an error in a change of 0.63 eV, where 0.5 was allowed and predicting no change gives 1.03", "least_change_taken_as_resolved": "0.65 eV"}}, "failed": {"barrier for electrons": "an error in a change of 1.63 eV, against a bar of 0.50 and 1.60 for predicting no change"}}, "known_limit": "Against 12 measured cases on GaN and SiC, ten of this method's conduction edges were within about 0.8 eV, as often high as low. MgO's was about 3 eV too low, and that of an oxide of Al and Ti 1.5 eV too high. So a change in the barrier for electrons between insulators was no better than predicting none.", "caveats": ["By our own rule, a cell is partly crystallised if its cations' strongest Bragg peak is over half a perfect crystal's. Glassy ones have 0.15 to 0.4 of it, and some lie between.", "The hybrid's gaps of these glasses can miss those of real films by about 2 eV either way. Silica's is 9.9 eV against a measured 8.9 (Afanas'ev and Stesmans, 2000), and MgO's barriers on GaN are 2.3 eV for holes and 0.1 for electrons, against a measured 1.2 and 2.8 (Supardan and colleagues, 2019)."], "quench_ps": 15.0, "partly_crystallised": false, "strongest_bragg_peak_of_the_cations": 0.157, "barriers_ev": {"electrons": 2.812, "holes": 1.697}, "r2scan_gap_at_one_k_point_ev": 2.391, "largest_force_left_ev_angstrom": 0.149, "structure_from_learned_potential": {"lattice_angstrom": [[9.567, 5.524, 0.0], [-9.567, 5.524, 0.0], [0.0, 0.0, 44.428]], "sites_fractional": [["Ga", 0.9977, 0.4937, 0.6317], ["Ga", 0.1639, 0.8386, 0.631], ["Ga", 0.9949, 0.9976, 0.6299], ["Ga", 0.1671, 0.3343, 0.6304], ["Ga", 0.329, 0.6644, 0.6326], ["Ga", 0.3404, 0.167, 0.6314], ["Ga", 0.4964, 0.4976, 0.6304], ["Ga", 0.6576, 0.8223, 0.6335], ["Ga", 0.4941, 0.9914, 0.632], ["Ga", 0.6711, 0.3431, 0.6332], ["Ga", 0.8398, 0.6694, 0.6293], ["Ga", 0.8292, 0.1602, 0.6284], ["N", 0.1622, 0.6668, 0.6187], ["N", 0.334, 0.9997, 0.6162], ["N", 0.1689, 0.1661, 0.6185], ["N", 0.3333, 0.5014, 0.6163], ["N", 0.4972, 0.8278, 0.6168], ["N", 0.5028, 0.3358, 0.6166], ["N", 0.6666, 0.6622, 0.6176], ["N", 0.8232, 0.9899, 0.6165], ["N", 0.6615, 0.1674, 0.6193], ["N", 0.8372, 0.4998, 0.6165], ["N", 0.0004, 0.8369, 0.6146], ["N", 0.999, 0.329, 0.6158], ["Ga", 0.1662, 0.6669, 0.5739], ["Ga", 0.3335, 0.9999, 0.5729], ["Ga", 0.1674, 0.1666, 0.5736], ["Ga", 0.3337, 0.5008, 0.5728], ["Ga", 0.4999, 0.8325, 0.5734], ["Ga", 0.5007, 0.3337, 0.573], ["Ga", 0.6667, 0.6667, 0.5733], ["Ga", 0.8314, 0.9976, 0.5728], ["Ga", 0.6649, 0.1669, 0.5739], ["Ga", 0.8338, 0.4995, 0.5729], ["Ga", 0.0005, 0.8339, 0.572], ["Ga", 0.0004, 0.3333, 0.5725], ["N", 0.0, 0.5, 0.5587], ["N", 0.1667, 0.8333, 0.5587], ["N", 0.0, 0.0, 0.5587], ["N", 0.1667, 0.3333, 0.5587], ["N", 0.3333, 0.6667, 0.5587], ["N", 0.3333, 0.1667, 0.5587], ["N", 0.5, 0.5, 0.5587], ["N", 0.6667, 0.8333, 0.5587], ["N", 0.5, 0.0, 0.5587], ["N", 0.6667, 0.3333, 0.5587], ["N", 0.8333, 0.6667, 0.5587], ["N", 0.8333, 0.1667, 0.5587], ["Ga", 0.0, 0.5, 0.5146], ["Ga", 0.1667, 0.8333, 0.5146], ["Ga", 0.0, 0.0, 0.5146], ["Ga", 0.1667, 0.3333, 0.5146], ["Ga", 0.3333, 0.6667, 0.5146], ["Ga", 0.3333, 0.1667, 0.5146], ["Ga", 0.5, 0.5, 0.5146], ["Ga", 0.6667, 0.8333, 0.5146], ["Ga", 0.5, 0.0, 0.5146], ["Ga", 0.6667, 0.3333, 0.5146], ["Ga", 0.8333, 0.6667, 0.5146], ["Ga", 0.8333, 0.1667, 0.5146], ["N", 0.1667, 0.6667, 0.5002], ["N", 0.3333, 1.0, 0.5002], ["N", 0.1667, 0.1667, 0.5002], ["N", 0.3333, 0.5, 0.5002], ["N", 0.5, 0.8333, 0.5002], ["N", 0.5, 0.3333, 0.5002], ["N", 0.6667, 0.6667, 0.5002], ["N", 0.8333, 1.0, 0.5002], ["N", 0.6667, 0.1667, 0.5002], ["N", 0.8333, 0.5, 0.5002], ["N", 0.0, 0.8333, 0.5002], ["N", 1.0, 0.3333, 0.5002], ["Ga", 0.1667, 0.6667, 0.4562], ["Ga", 0.3333, 1.0, 0.4562], ["Ga", 0.1667, 0.1667, 0.4562], ["Ga", 0.3333, 0.5, 0.4562], ["Ga", 0.5, 0.8333, 0.4562], ["Ga", 0.5, 0.3333, 0.4562], ["Ga", 0.6667, 0.6667, 0.4562], ["Ga", 0.8333, 1.0, 0.4562], ["Ga", 0.6667, 0.1667, 0.4562], ["Ga", 0.8333, 0.5, 0.4562], ["Ga", 0.0, 0.8333, 0.4562], ["Ga", 1.0, 0.3333, 0.4562], ["N", 0.0, 0.5, 0.4417], ["N", 0.1667, 0.8333, 0.4417], ["N", 0.0, 0.0, 0.4417], ["N", 0.1667, 0.3333, 0.4417], ["N", 0.3333, 0.6667, 0.4417], ["N", 0.3333, 0.1667, 0.4417], ["N", 0.5, 0.5, 0.4417], ["N", 0.6667, 0.8333, 0.4417], ["N", 0.5, 0.0, 0.4417], ["N", 0.6667, 0.3333, 0.4417], ["N", 0.8333, 0.6667, 0.4417], ["N", 0.8333, 0.1667, 0.4417], ["Ga", 0.0, 0.5, 0.3977], ["Ga", 0.1667, 0.8333, 0.3977], ["Ga", 0.0, 0.0, 0.3977], ["Ga", 0.1667, 0.3333, 0.3977], ["Ga", 0.3333, 0.6667, 0.3977], ["Ga", 0.3333, 0.1667, 0.3977], ["Ga", 0.5, 0.5, 0.3977], ["Ga", 0.6667, 0.8333, 0.3977], ["Ga", 0.5, 0.0, 0.3977], ["Ga", 0.6667, 0.3333, 0.3977], ["Ga", 0.8333, 0.6667, 0.3977], ["Ga", 0.8333, 0.1667, 0.3977], ["N", 0.1667, 0.6667, 0.3833], ["N", 0.3333, 1.0, 0.3833], ["N", 0.1667, 0.1667, 0.3833], ["N", 0.3333, 0.5, 0.3833], ["N", 0.5, 0.8333, 0.3833], ["N", 0.5, 0.3333, 0.3833], ["N", 0.6667, 0.6667, 0.3833], ["N", 0.8333, 1.0, 0.3833], ["N", 0.6667, 0.1667, 0.3833], ["N", 0.8333, 0.5, 0.3833], ["N", 0.0, 0.8333, 0.3833], ["N", 1.0, 0.3333, 0.3833], ["H", 0.3333, 1.0, 0.3603], ["H", 0.1667, 0.1667, 0.3603], ["H", 0.3333, 0.5, 0.3603], ["H", 0.5, 0.8333, 0.3603], ["H", 0.6667, 0.6667, 0.3603], ["H", 0.6667, 0.1667, 0.3603], ["H", 0.8333, 0.5, 0.3603], ["H", 0.0, 0.8333, 0.3603], ["H", 1.0, 0.3333, 0.3603], ["Ga", 0.9983, 0.4904, 0.9985], ["Ga", 0.1607, 0.8223, 0.9992], ["Ga", 0.9997, 0.9974, 0.0004], ["Ga", 0.1714, 0.3278, 0.001], ["Ga", 0.3352, 0.6652, 0.0037], ["Ga", 0.3298, 0.1606, 0.0002], ["Ga", 0.5035, 0.4992, 0.0024], ["Ga", 0.6667, 0.8316, 0.9995], ["Ga", 0.4982, 0.9964, 0.001], ["Ga", 0.6569, 0.3286, 0.9966], ["Ga", 0.8338, 0.6666, 0.0008], ["Ga", 0.8316, 0.1608, 0.0016], ["N", 0.1623, 0.6578, 0.0145], ["N", 0.3284, 0.9911, 0.0137], ["N", 0.1653, 0.1602, 0.0152], ["N", 0.3348, 0.4963, 0.016], ["N", 0.5036, 0.8342, 0.0154], ["N", 0.496, 0.3283, 0.015], ["N", 0.6687, 0.6689, 0.0152], ["N", 0.8322, 0.9956, 0.0148], ["N", 0.6663, 0.168, 0.0136], ["N", 0.8295, 0.4939, 0.0119], ["N", 0.0003, 0.8317, 0.0147], ["N", 0.0017, 0.3259, 0.0143], ["Ga", 0.1654, 0.6654, 0.0585], ["Ga", 0.3323, 0.9985, 0.0581], ["Ga", 0.1667, 0.1659, 0.0587], ["Ga", 0.3335, 0.499, 0.0593], ["Ga", 0.5015, 0.8341, 0.059], ["Ga", 0.4999, 0.3324, 0.0585], ["Ga", 0.6673, 0.6678, 0.0589], ["Ga", 0.8333, 0.9992, 0.0586], ["Ga", 0.6668, 0.1679, 0.058], ["Ga", 0.8324, 0.4984, 0.0573], ["Ga", 0.0004, 0.8335, 0.0584], ["Ga", 0.0007, 0.3327, 0.0584], ["N", 0.0, 0.5, 0.0729], ["N", 0.1667, 0.8333, 0.0729], ["N", 0.0, 0.0, 0.0729], ["N", 0.1667, 0.3333, 0.0729], ["N", 0.3333, 0.6667, 0.0729], ["N", 0.3333, 0.1667, 0.0729], ["N", 0.5, 0.5, 0.0729], ["N", 0.6667, 0.8333, 0.0729], ["N", 0.5, 0.0, 0.0729], ["N", 0.6667, 0.3333, 0.0729], ["N", 0.8333, 0.6667, 0.0729], ["N", 0.8333, 0.1667, 0.0729], ["Ga", 0.0, 0.5, 0.1169], ["Ga", 0.1667, 0.8333, 0.1169], ["Ga", 0.0, 0.0, 0.1169], ["Ga", 0.1667, 0.3333, 0.1169], ["Ga", 0.3333, 0.6667, 0.1169], ["Ga", 0.3333, 0.1667, 0.1169], ["Ga", 0.5, 0.5, 0.1169], ["Ga", 0.6667, 0.8333, 0.1169], ["Ga", 0.5, 0.0, 0.1169], ["Ga", 0.6667, 0.3333, 0.1169], ["Ga", 0.8333, 0.6667, 0.1169], ["Ga", 0.8333, 0.1667, 0.1169], ["N", 0.1667, 0.6667, 0.1313], ["N", 0.3333, 1.0, 0.1313], ["N", 0.1667, 0.1667, 0.1313], ["N", 0.3333, 0.5, 0.1313], ["N", 0.5, 0.8333, 0.1313], ["N", 0.5, 0.3333, 0.1313], ["N", 0.6667, 0.6667, 0.1313], ["N", 0.8333, 1.0, 0.1313], ["N", 0.6667, 0.1667, 0.1313], ["N", 0.8333, 0.5, 0.1313], ["N", 0.0, 0.8333, 0.1313], ["N", 1.0, 0.3333, 0.1313], ["Ga", 0.1667, 0.6667, 0.1754], ["Ga", 0.3333, 1.0, 0.1754], ["Ga", 0.1667, 0.1667, 0.1754], ["Ga", 0.3333, 0.5, 0.1754], ["Ga", 0.5, 0.8333, 0.1754], ["Ga", 0.5, 0.3333, 0.1754], ["Ga", 0.6667, 0.6667, 0.1754], ["Ga", 0.8333, 1.0, 0.1754], ["Ga", 0.6667, 0.1667, 0.1754], ["Ga", 0.8333, 0.5, 0.1754], ["Ga", 0.0, 0.8333, 0.1754], ["Ga", 1.0, 0.3333, 0.1754], ["N", 0.0, 0.5, 0.1898], ["N", 0.1667, 0.8333, 0.1898], ["N", 0.0, 0.0, 0.1898], ["N", 0.1667, 0.3333, 0.1898], ["N", 0.3333, 0.6667, 0.1898], ["N", 0.3333, 0.1667, 0.1898], ["N", 0.5, 0.5, 0.1898], ["N", 0.6667, 0.8333, 0.1898], ["N", 0.5, 0.0, 0.1898], ["N", 0.6667, 0.3333, 0.1898], ["N", 0.8333, 0.6667, 0.1898], ["N", 0.8333, 0.1667, 0.1898], ["Ga", 0.0, 0.5, 0.2338], ["Ga", 0.1667, 0.8333, 0.2338], ["Ga", 0.0, 0.0, 0.2338], ["Ga", 0.1667, 0.3333, 0.2338], ["Ga", 0.3333, 0.6667, 0.2338], ["Ga", 0.3333, 0.1667, 0.2338], ["Ga", 0.5, 0.5, 0.2338], ["Ga", 0.6667, 0.8333, 0.2338], ["Ga", 0.5, 0.0, 0.2338], ["Ga", 0.6667, 0.3333, 0.2338], ["Ga", 0.8333, 0.6667, 0.2338], ["Ga", 0.8333, 0.1667, 0.2338], ["N", 0.1667, 0.6667, 0.2482], ["N", 0.3333, 1.0, 0.2482], ["N", 0.1667, 0.1667, 0.2482], ["N", 0.3333, 0.5, 0.2482], ["N", 0.5, 0.8333, 0.2482], ["N", 0.5, 0.3333, 0.2482], ["N", 0.6667, 0.6667, 0.2482], ["N", 0.8333, 1.0, 0.2482], ["N", 0.6667, 0.1667, 0.2482], ["N", 0.8333, 0.5, 0.2482], ["N", 0.0, 0.8333, 0.2482], ["N", 1.0, 0.3333, 0.2482], ["H", 0.3333, 1.0, 0.2712], ["H", 0.1667, 0.1667, 0.2712], ["H", 0.3333, 0.5, 0.2712], ["H", 0.5, 0.8333, 0.2712], ["H", 0.6667, 0.6667, 0.2712], ["H", 0.6667, 0.1667, 0.2712], ["H", 0.8333, 0.5, 0.2712], ["H", 0.0, 0.8333, 0.2712], ["H", 1.0, 0.3333, 0.2712], ["O", 0.8452, 0.4475, 0.8675], ["Be", 0.8873, 0.8797, 0.7847], ["Be", 0.8732, 0.1743, 0.7373], ["Hf", 0.6629, 0.2732, 0.7414], ["Be", 0.4473, 0.9622, 0.9264], ["Be", 0.9551, 0.7072, 0.8308], ["Be", 0.9309, 0.5905, 0.8839], ["O", 0.6629, 0.5287, 0.915], ["Be", 0.9743, 0.7575, 0.9434], ["Be", 0.0795, 0.0054, 0.9309], ["Hf", 0.3334, 0.9998, 0.6969], ["O", 0.831, 0.6908, 0.9593], ["O", 0.9119, 0.3184, 0.9115], ["O", 0.8149, 0.1344, 0.958], ["O", 0.7603, 0.0855, 0.8621], ["O", 0.3122, 0.3784, 0.871], ["O", 0.6701, 0.0731, 0.8056], ["O", 0.621, 0.481, 0.8523], ["O", 0.9867, 0.1708, 0.7142], ["Be", 0.7349, 0.5583, 0.7912], ["O", 0.6091, 0.9496, 0.9137], ["O", 0.4074, 0.1883, 0.6713], ["Be", 0.6565, 0.0131, 0.948], ["Be", 0.8894, 0.2896, 0.6856], ["O", 0.8845, 0.6998, 0.6691], ["Be", 0.0254, 0.087, 0.888], ["Be", 0.0565, 0.7378, 0.7194], ["Be", 0.1691, 0.5011, 0.6849], ["O", 0.4459, 0.3582, 0.8142], ["Be", 0.7454, 0.012, 0.8922], ["Hf", 0.894, 0.2957, 0.8677], ["O", 0.503, 0.5761, 0.747], ["Be", 0.3081, 0.2466, 0.8893], ["O", 0.1835, 0.4999, 0.9147], ["O", 0.7126, 0.0628, 0.7474], ["O", 0.3616, 0.6685, 0.9635], ["O", 0.3926, 0.2026, 0.8668], ["O", 0.9279, 0.7084, 0.8664], ["O", 0.3083, 0.6437, 0.6743], ["Be", 0.6019, 0.6338, 0.6875], ["O", 0.3098, 0.8262, 0.9186], ["Be", 0.407, 0.0816, 0.8804], ["O", 0.9628, 0.9803, 0.6711], ["Be", 0.4015, 0.6914, 0.8435], ["O", 0.1052, 0.7675, 0.9599], ["O", 0.9744, 0.2274, 0.766], ["O", 0.9902, 0.8426, 0.7194], ["O", 0.5413, 0.5249, 0.9613], ["O", 0.6486, 0.6216, 0.8014], ["O", 0.9964, 0.4448, 0.6726], ["O", 0.405, 0.3561, 0.919], ["Be", 0.7399, 0.4401, 0.8429], ["O", 0.8113, 0.3342, 0.7812], ["Be", 0.4719, 0.7069, 0.7469], ["Be", 0.5536, 0.9782, 0.7364], ["O", 0.0334, 0.6154, 0.9111], ["O", 0.8427, 0.3068, 0.7182], ["Be", 0.2029, 0.526, 0.7756], ["Be", 0.1599, 0.7439, 0.929], ["O", 0.5971, 0.3075, 0.956], ["O", 0.8453, 0.1521, 0.6694], ["O", 0.3687, 0.2951, 0.7649], ["O", 0.4571, 0.0973, 0.9131], ["O", 0.0816, 0.5382, 0.7929], ["O", 0.9373, 0.5839, 0.7154], ["Be", 0.3565, 0.4348, 0.7549], ["Be", 0.2952, 0.877, 0.832], ["O", 0.4413, 0.9233, 0.671], ["O", 0.1927, 0.3699, 0.6715], ["Be", 0.0312, 0.4792, 0.9245], ["O", 0.306, 0.9986, 0.8088], ["O", 0.9809, 0.431, 0.9592], ["O", 0.4837, 0.6126, 0.8447], ["Be", 0.094, 0.9903, 0.7381], ["Be", 0.1202, 0.3184, 0.7194], ["O", 0.6866, 0.8718, 0.9567], ["O", 0.6569, 0.4496, 0.7646], ["O", 0.1036, 0.4704, 0.8562], ["Be", 0.6557, 0.2074, 0.8046], ["O", 0.8488, 0.5534, 0.8125], ["Be", 0.3313, 0.8205, 0.8847], ["Be", 0.6952, 0.9823, 0.7806], ["Be", 0.4219, 0.7931, 0.7854], ["Be", 0.7931, 0.0831, 0.8255], ["Be", 0.9192, 0.4827, 0.7947], ["O", 0.8411, 0.9958, 0.7976], ["O", 0.4733, 0.8163, 0.7214], ["Be", 0.268, 0.2349, 0.9405], ["O", 0.3169, 0.6651, 0.7608], ["O", 0.2262, 0.3327, 0.9608], ["Be", 0.328, 0.4074, 0.6884], ["O", 0.5937, 0.7598, 0.6734], ["O", 0.707, 0.6182, 0.711], ["O", 0.0369, 0.2138, 0.8705], ["Be", 0.9843, 0.1057, 0.7804], ["Be", 0.5963, 0.5014, 0.7362], ["Be", 0.5308, 0.3422, 0.6846], ["O", 0.6908, 0.4082, 0.6737], ["O", 0.5708, 0.8061, 0.7767], ["Be", 0.9796, 0.4688, 0.7137], ["Be", 0.5865, 0.8078, 0.9273], ["O", 0.118, 0.4613, 0.7196], ["Hf", 0.3404, 0.519, 0.939], ["Be", 0.0003, 0.8485, 0.8821], ["O", 0.9481, 0.8263, 0.8108], ["O", 0.2436, 0.0848, 0.7247], ["Be", 0.8116, 0.5692, 0.691], ["O", 0.2828, 0.3554, 0.7216], ["Be", 0.8595, 0.0003, 0.9431], ["Hf", 0.1258, 0.9913, 0.8212], ["Be", 0.9958, 0.8588, 0.6813], ["Be", 0.4141, 0.0338, 0.7837], ["Be", 0.5451, 0.532, 0.8251], ["Hf", 0.1614, 0.3354, 0.8406], ["O", 0.3434, 0.7527, 0.8173], ["O", 0.5205, 0.0143, 0.9595], ["O", 0.1686, 0.1427, 0.9118], ["O", 0.8725, 0.01, 0.9076], ["Be", 0.3014, 0.3072, 0.7947], ["O", 0.9339, 0.2543, 0.8227], ["Be", 0.5528, 0.4067, 0.9377], ["Be", 0.4693, 0.1622, 0.9445], ["O", 0.0604, 0.9884, 0.8638], ["Be", 0.3432, 0.2469, 0.7314], ["O", 0.5335, 0.1909, 0.7793], ["O", 0.5235, 0.0949, 0.7208], ["O", 0.5128, 0.6623, 0.9128], ["O", 0.1624, 0.1877, 0.812], ["Be", 0.8923, 0.2847, 0.9444], ["O", 0.0412, 0.0068, 0.7693], ["O", 0.7864, 0.7758, 0.7598], ["O", 0.4239, 0.9204, 0.7657], ["Be", 0.6895, 0.6134, 0.9439], ["O", 0.1557, 0.8989, 0.6699], ["O", 0.324, 0.1463, 0.9587], ["O", 0.3289, 0.6918, 0.8726], ["O", 0.6372, 0.284, 0.832], ["Be", 0.3265, 0.7913, 0.7409], ["O", 0.0244, 0.8609, 0.9166], ["O", 0.5211, 0.3389, 0.7202], ["Be", 0.1697, 0.6635, 0.8148], ["Be", 0.9083, 0.2737, 0.7894], ["O", 0.126, 0.7608, 0.829], ["O", 0.354, 0.9394, 0.8638], ["Be", 0.9325, 0.0909, 0.6849], ["Be", 0.8282, 0.7498, 0.7298], ["O", 0.992, 0.0097, 0.9588], ["Be", 0.453, 0.7864, 0.6858], ["Be", 0.2006, 0.5585, 0.8825], ["Hf", 0.5189, 0.5206, 0.8836], ["O", 0.2642, 0.4311, 0.7855], ["Be", 0.5048, 0.3248, 0.7831], ["Be", 0.6359, 0.7046, 0.7753], ["O", 0.2175, 0.813, 0.7228], ["Be", 0.503, 0.2982, 0.8417], ["O", 0.4831, 0.4764, 0.6747]]}, "structure_after_r2scan": {"lattice_angstrom": [[9.567, 5.524, 0.0], [-9.567, 5.524, 0.0], [0.0, 0.0, 44.428]], "sites_fractional": [["Ga", 0.9986, 0.4966, 0.6314], ["Ga", 0.1648, 0.8412, 0.6313], ["Ga", 0.996, 0.0004, 0.6301], ["Ga", 0.1676, 0.337, 0.6305], ["Ga", 0.3295, 0.6665, 0.6328], ["Ga", 0.3408, 0.1696, 0.6316], ["Ga", 0.4968, 0.5001, 0.6306], ["Ga", 0.6581, 0.825, 0.6336], ["Ga", 0.495, 0.9937, 0.6321], ["Ga", 0.6714, 0.3461, 0.6334], ["Ga", 0.841, 0.6721, 0.6297], ["Ga", 0.831, 0.163, 0.6288], ["N", 0.1633, 0.6696, 0.6186], ["N", 0.3349, 0.0023, 0.6164], ["N", 0.1697, 0.1687, 0.6185], ["N", 0.3343, 0.5039, 0.6164], ["N", 0.4976, 0.83, 0.6169], ["N", 0.5032, 0.3383, 0.6167], ["N", 0.6673, 0.6646, 0.6179], ["N", 0.8241, 0.9925, 0.6166], ["N", 0.6628, 0.1699, 0.6195], ["N", 0.8376, 0.5026, 0.6165], ["N", 0.0015, 0.8395, 0.6148], ["N", 0.9998, 0.3316, 0.6157], ["Ga", 0.1664, 0.6673, 0.5739], ["Ga", 0.3336, 0.0002, 0.5731], ["Ga", 0.1675, 0.167, 0.5736], ["Ga", 0.3338, 0.5012, 0.5729], ["Ga", 0.4999, 0.8327, 0.5734], ["Ga", 0.5008, 0.3341, 0.5731], ["Ga", 0.6667, 0.6669, 0.5735], ["Ga", 0.8314, 0.9979, 0.573], ["Ga", 0.665, 0.1673, 0.5741], ["Ga", 0.8339, 0.4999, 0.573], ["Ga", 0.0006, 0.8342, 0.5721], ["Ga", 0.0005, 0.3336, 0.5725], ["N", 0.0, 0.5, 0.5587], ["N", 0.1667, 0.8333, 0.5587], ["N", 0.0, 0.0, 0.5587], ["N", 0.1667, 0.3333, 0.5587], ["N", 0.3333, 0.6667, 0.5587], ["N", 0.3333, 0.1667, 0.5587], ["N", 0.5, 0.5, 0.5587], ["N", 0.6667, 0.8333, 0.5587], ["N", 0.5, 0.0, 0.5587], ["N", 0.6667, 0.3333, 0.5587], ["N", 0.8333, 0.6667, 0.5587], ["N", 0.8333, 0.1667, 0.5587], ["Ga", 0.0, 0.5, 0.5146], ["Ga", 0.1667, 0.8333, 0.5146], ["Ga", 0.0, 0.0, 0.5146], ["Ga", 0.1667, 0.3333, 0.5146], ["Ga", 0.3333, 0.6667, 0.5146], ["Ga", 0.3333, 0.1667, 0.5146], ["Ga", 0.5, 0.5, 0.5146], ["Ga", 0.6667, 0.8333, 0.5146], ["Ga", 0.5, 0.0, 0.5146], ["Ga", 0.6667, 0.3333, 0.5146], ["Ga", 0.8333, 0.6667, 0.5146], ["Ga", 0.8333, 0.1667, 0.5146], ["N", 0.1667, 0.6667, 0.5002], ["N", 0.3333, 1.0, 0.5002], ["N", 0.1667, 0.1667, 0.5002], ["N", 0.3333, 0.5, 0.5002], ["N", 0.5, 0.8333, 0.5002], ["N", 0.5, 0.3333, 0.5002], ["N", 0.6667, 0.6667, 0.5002], ["N", 0.8333, 1.0, 0.5002], ["N", 0.6667, 0.1667, 0.5002], ["N", 0.8333, 0.5, 0.5002], ["N", 0.0, 0.8333, 0.5002], ["N", 1.0, 0.3333, 0.5002], ["Ga", 0.1667, 0.6667, 0.4562], ["Ga", 0.3333, 1.0, 0.4562], ["Ga", 0.1667, 0.1667, 0.4562], ["Ga", 0.3333, 0.5, 0.4562], ["Ga", 0.5, 0.8333, 0.4562], ["Ga", 0.5, 0.3333, 0.4562], ["Ga", 0.6667, 0.6667, 0.4562], ["Ga", 0.8333, 1.0, 0.4562], ["Ga", 0.6667, 0.1667, 0.4562], ["Ga", 0.8333, 0.5, 0.4562], ["Ga", 0.0, 0.8333, 0.4562], ["Ga", 1.0, 0.3333, 0.4562], ["N", 0.0, 0.5, 0.4417], ["N", 0.1667, 0.8333, 0.4417], ["N", 0.0, 0.0, 0.4417], ["N", 0.1667, 0.3333, 0.4417], ["N", 0.3333, 0.6667, 0.4417], ["N", 0.3333, 0.1667, 0.4417], ["N", 0.5, 0.5, 0.4417], ["N", 0.6667, 0.8333, 0.4417], ["N", 0.5, 0.0, 0.4417], ["N", 0.6667, 0.3333, 0.4417], ["N", 0.8333, 0.6667, 0.4417], ["N", 0.8333, 0.1667, 0.4417], ["Ga", 0.0, 0.5, 0.3977], ["Ga", 0.1667, 0.8333, 0.3977], ["Ga", 0.0, 0.0, 0.3977], ["Ga", 0.1667, 0.3333, 0.3977], ["Ga", 0.3333, 0.6667, 0.3977], ["Ga", 0.3333, 0.1667, 0.3977], ["Ga", 0.5, 0.5, 0.3977], ["Ga", 0.6667, 0.8333, 0.3977], ["Ga", 0.5, 0.0, 0.3977], ["Ga", 0.6667, 0.3333, 0.3977], ["Ga", 0.8333, 0.6667, 0.3977], ["Ga", 0.8333, 0.1667, 0.3977], ["N", 0.1667, 0.6667, 0.3833], ["N", 0.3333, 1.0, 0.3833], ["N", 0.1667, 0.1667, 0.3833], ["N", 0.3333, 0.5, 0.3833], ["N", 0.5, 0.8333, 0.3833], ["N", 0.5, 0.3333, 0.3833], ["N", 0.6667, 0.6667, 0.3833], ["N", 0.8333, 1.0, 0.3833], ["N", 0.6667, 0.1667, 0.3833], ["N", 0.8333, 0.5, 0.3833], ["N", 0.0, 0.8333, 0.3833], ["N", 1.0, 0.3333, 0.3833], ["H", 0.3333, 1.0, 0.3603], ["H", 0.1667, 0.1667, 0.3603], ["H", 0.3333, 0.5, 0.3603], ["H", 0.5, 0.8333, 0.3603], ["H", 0.6667, 0.6667, 0.3603], ["H", 0.6667, 0.1667, 0.3603], ["H", 0.8333, 0.5, 0.3603], ["H", 0.0, 0.8333, 0.3603], ["H", 1.0, 0.3333, 0.3603], ["Ga", 0.9985, 0.4934, 0.9991], ["Ga", 0.1625, 0.8264, 0.9993], ["Ga", 0.0004, 1.0, 0.0002], ["Ga", 0.173, 0.3311, 0.0008], ["Ga", 0.3363, 0.6679, 0.0035], ["Ga", 0.3309, 0.1634, 0.0001], ["Ga", 0.5054, 0.5028, 0.0018], ["Ga", 0.6676, 0.8345, 0.9995], ["Ga", 0.4992, 0.9995, 0.001], ["Ga", 0.6579, 0.332, 0.9966], ["Ga", 0.8367, 0.67, 0.0], ["Ga", 0.8328, 0.1643, 0.0015], ["N", 0.1638, 0.6609, 0.0145], ["N", 0.3302, 0.9947, 0.0138], ["N", 0.1665, 0.1632, 0.0151], ["N", 0.3366, 0.4994, 0.0158], ["N", 0.5045, 0.8369, 0.0154], ["N", 0.4969, 0.3314, 0.0149], ["N", 0.6713, 0.6721, 0.0149], ["N", 0.8331, 0.9987, 0.0148], ["N", 0.6675, 0.171, 0.0137], ["N", 0.8302, 0.4969, 0.0123], ["N", 0.0016, 0.8347, 0.0147], ["N", 0.0032, 0.3286, 0.0144], ["Ga", 0.1655, 0.6658, 0.0584], ["Ga", 0.3325, 0.999, 0.0581], ["Ga", 0.1667, 0.1662, 0.0586], ["Ga", 0.3337, 0.4993, 0.0591], ["Ga", 0.5016, 0.8345, 0.0589], ["Ga", 0.4999, 0.3329, 0.0584], ["Ga", 0.6677, 0.6681, 0.0586], ["Ga", 0.8333, 0.9995, 0.0585], ["Ga", 0.6669, 0.1683, 0.058], ["Ga", 0.8321, 0.4989, 0.0572], ["Ga", 0.0003, 0.8338, 0.0583], ["Ga", 0.0009, 0.3329, 0.0583], ["N", 0.0, 0.5, 0.0729], ["N", 0.1667, 0.8333, 0.0729], ["N", 0.0, 0.0, 0.0729], ["N", 0.1667, 0.3333, 0.0729], ["N", 0.3333, 0.6667, 0.0729], ["N", 0.3333, 0.1667, 0.0729], ["N", 0.5, 0.5, 0.0729], ["N", 0.6667, 0.8333, 0.0729], ["N", 0.5, 0.0, 0.0729], ["N", 0.6667, 0.3333, 0.0729], ["N", 0.8333, 0.6667, 0.0729], ["N", 0.8333, 0.1667, 0.0729], ["Ga", 0.0, 0.5, 0.1169], ["Ga", 0.1667, 0.8333, 0.1169], ["Ga", 0.0, 0.0, 0.1169], ["Ga", 0.1667, 0.3333, 0.1169], ["Ga", 0.3333, 0.6667, 0.1169], ["Ga", 0.3333, 0.1667, 0.1169], ["Ga", 0.5, 0.5, 0.1169], ["Ga", 0.6667, 0.8333, 0.1169], ["Ga", 0.5, 0.0, 0.1169], ["Ga", 0.6667, 0.3333, 0.1169], ["Ga", 0.8333, 0.6667, 0.1169], ["Ga", 0.8333, 0.1667, 0.1169], ["N", 0.1667, 0.6667, 0.1313], ["N", 0.3333, 1.0, 0.1313], ["N", 0.1667, 0.1667, 0.1313], ["N", 0.3333, 0.5, 0.1313], ["N", 0.5, 0.8333, 0.1313], ["N", 0.5, 0.3333, 0.1313], ["N", 0.6667, 0.6667, 0.1313], ["N", 0.8333, 1.0, 0.1313], ["N", 0.6667, 0.1667, 0.1313], ["N", 0.8333, 0.5, 0.1313], ["N", 0.0, 0.8333, 0.1313], ["N", 1.0, 0.3333, 0.1313], ["Ga", 0.1667, 0.6667, 0.1754], ["Ga", 0.3333, 1.0, 0.1754], ["Ga", 0.1667, 0.1667, 0.1754], ["Ga", 0.3333, 0.5, 0.1754], ["Ga", 0.5, 0.8333, 0.1754], ["Ga", 0.5, 0.3333, 0.1754], ["Ga", 0.6667, 0.6667, 0.1754], ["Ga", 0.8333, 1.0, 0.1754], ["Ga", 0.6667, 0.1667, 0.1754], ["Ga", 0.8333, 0.5, 0.1754], ["Ga", 0.0, 0.8333, 0.1754], ["Ga", 1.0, 0.3333, 0.1754], ["N", 0.0, 0.5, 0.1898], ["N", 0.1667, 0.8333, 0.1898], ["N", 0.0, 0.0, 0.1898], ["N", 0.1667, 0.3333, 0.1898], ["N", 0.3333, 0.6667, 0.1898], ["N", 0.3333, 0.1667, 0.1898], ["N", 0.5, 0.5, 0.1898], ["N", 0.6667, 0.8333, 0.1898], ["N", 0.5, 0.0, 0.1898], ["N", 0.6667, 0.3333, 0.1898], ["N", 0.8333, 0.6667, 0.1898], ["N", 0.8333, 0.1667, 0.1898], ["Ga", 0.0, 0.5, 0.2338], ["Ga", 0.1667, 0.8333, 0.2338], ["Ga", 0.0, 0.0, 0.2338], ["Ga", 0.1667, 0.3333, 0.2338], ["Ga", 0.3333, 0.6667, 0.2338], ["Ga", 0.3333, 0.1667, 0.2338], ["Ga", 0.5, 0.5, 0.2338], ["Ga", 0.6667, 0.8333, 0.2338], ["Ga", 0.5, 0.0, 0.2338], ["Ga", 0.6667, 0.3333, 0.2338], ["Ga", 0.8333, 0.6667, 0.2338], ["Ga", 0.8333, 0.1667, 0.2338], ["N", 0.1667, 0.6667, 0.2482], ["N", 0.3333, 1.0, 0.2482], ["N", 0.1667, 0.1667, 0.2482], ["N", 0.3333, 0.5, 0.2482], ["N", 0.5, 0.8333, 0.2482], ["N", 0.5, 0.3333, 0.2482], ["N", 0.6667, 0.6667, 0.2482], ["N", 0.8333, 1.0, 0.2482], ["N", 0.6667, 0.1667, 0.2482], ["N", 0.8333, 0.5, 0.2482], ["N", 0.0, 0.8333, 0.2482], ["N", 1.0, 0.3333, 0.2482], ["H", 0.3333, 1.0, 0.2712], ["H", 0.1667, 0.1667, 0.2712], ["H", 0.3333, 0.5, 0.2712], ["H", 0.5, 0.8333, 0.2712], ["H", 0.6667, 0.6667, 0.2712], ["H", 0.6667, 0.1667, 0.2712], ["H", 0.8333, 0.5, 0.2712], ["H", 0.0, 0.8333, 0.2712], ["H", 1.0, 0.3333, 0.2712], ["O", 0.8427, 0.457, 0.8684], ["Be", 0.8873, 0.8894, 0.785], ["Be", 0.8753, 0.1735, 0.7382], ["Hf", 0.6649, 0.2825, 0.7413], ["Be", 0.457, 0.9711, 0.9256], ["Be", 0.9528, 0.715, 0.8308], ["Be", 0.9217, 0.5988, 0.8851], ["O", 0.6635, 0.5339, 0.9144], ["Be", 0.9782, 0.7423, 0.9397], ["Be", 0.0798, 0.0084, 0.9313], ["Hf", 0.3357, 0.0066, 0.6972], ["O", 0.8375, 0.6876, 0.9584], ["O", 0.9092, 0.3282, 0.9118], ["O", 0.8149, 0.1398, 0.9581], ["O", 0.7567, 0.0899, 0.8623], ["O", 0.306, 0.3831, 0.8723], ["O", 0.6711, 0.0819, 0.8054], ["O", 0.6205, 0.4884, 0.852], ["O", 0.988, 0.1707, 0.7154], ["Be", 0.735, 0.5665, 0.7914], ["O", 0.6085, 0.9541, 0.9141], ["O", 0.4071, 0.1937, 0.6716], ["Be", 0.6583, 0.0171, 0.9485], ["Be", 0.8875, 0.2975, 0.6851], ["O", 0.8875, 0.7053, 0.6694], ["Be", 0.0237, 0.0923, 0.888], ["Be", 0.0575, 0.7442, 0.72], ["Be", 0.1667, 0.5036, 0.6848], ["O", 0.4445, 0.3634, 0.8144], ["Be", 0.7446, 0.0157, 0.8922], ["Hf", 0.8877, 0.3024, 0.8679], ["O", 0.5022, 0.5833, 0.7463], ["Be", 0.3067, 0.2518, 0.8897], ["O", 0.178, 0.5176, 0.9155], ["O", 0.7156, 0.066, 0.7476], ["O", 0.3659, 0.6709, 0.9634], ["O", 0.3972, 0.2143, 0.8676], ["O", 0.9278, 0.7174, 0.8663], ["O", 0.308, 0.6474, 0.6747], ["Be", 0.601, 0.6393, 0.6879], ["O", 0.3169, 0.8353, 0.9178], ["Be", 0.4139, 0.093, 0.8803], ["O", 0.9659, 0.9862, 0.6714], ["Be", 0.3994, 0.6973, 0.8428], ["O", 0.1161, 0.7785, 0.9599], ["O", 0.9775, 0.2352, 0.7667], ["O", 0.9921, 0.8495, 0.7199], ["O", 0.5459, 0.5313, 0.961], ["O", 0.6471, 0.6284, 0.8015], ["O", 0.996, 0.4512, 0.6724], ["O", 0.4055, 0.3613, 0.9193], ["Be", 0.7405, 0.449, 0.843], ["O", 0.8141, 0.3443, 0.7805], ["Be", 0.4732, 0.7143, 0.7468], ["Be", 0.557, 0.9855, 0.7364], ["O", 0.0182, 0.6277, 0.9147], ["O", 0.8414, 0.3132, 0.7177], ["Be", 0.2051, 0.5371, 0.7761], ["Be", 0.1711, 0.7535, 0.9299], ["O", 0.5988, 0.3136, 0.956], ["O", 0.8514, 0.1601, 0.6697], ["O", 0.3683, 0.3032, 0.7651], ["O", 0.4658, 0.107, 0.9128], ["O", 0.084, 0.5512, 0.7931], ["O", 0.9378, 0.5901, 0.7163], ["Be", 0.3563, 0.4432, 0.7547], ["Be", 0.2991, 0.8913, 0.8317], ["O", 0.4425, 0.9286, 0.6712], ["O", 0.192, 0.3743, 0.6713], ["Be", 0.0223, 0.4881, 0.9256], ["O", 0.3089, 0.011, 0.8084], ["O", 0.9769, 0.4348, 0.9599], ["O", 0.4775, 0.6147, 0.8445], ["Be", 0.0955, 0.9972, 0.7386], ["Be", 0.1174, 0.321, 0.7211], ["O", 0.6871, 0.8761, 0.9567], ["O", 0.6577, 0.4585, 0.7647], ["O", 0.0988, 0.4753, 0.8572], ["Be", 0.6534, 0.2136, 0.8049], ["O", 0.8488, 0.5606, 0.8126], ["Be", 0.3369, 0.8309, 0.8839], ["Be", 0.6981, 0.9903, 0.7808], ["Be", 0.4239, 0.8028, 0.7854], ["Be", 0.7914, 0.0905, 0.8259], ["Be", 0.9208, 0.4918, 0.7945], ["O", 0.8445, 0.0057, 0.7985], ["O", 0.4752, 0.824, 0.7214], ["Be", 0.2699, 0.2401, 0.9405], ["O", 0.319, 0.6739, 0.7609], ["O", 0.2276, 0.3392, 0.9604], ["Be", 0.3262, 0.4123, 0.6886], ["O", 0.5942, 0.7651, 0.6736], ["O", 0.7085, 0.6259, 0.7112], ["O", 0.0316, 0.2191, 0.8713], ["Be", 0.9946, 0.1193, 0.7828], ["Be", 0.5967, 0.5095, 0.7363], ["Be", 0.5305, 0.3487, 0.6847], ["O", 0.6902, 0.4148, 0.6736], ["O", 0.5721, 0.8143, 0.7771], ["Be", 0.9784, 0.4737, 0.7143], ["Be", 0.5844, 0.8108, 0.9277], ["O", 0.1155, 0.4637, 0.7195], ["Hf", 0.3362, 0.5231, 0.9376], ["Be", 0.003, 0.8582, 0.8818], ["O", 0.943, 0.8309, 0.8108], ["O", 0.2457, 0.0908, 0.7255], ["Be", 0.8124, 0.5756, 0.6913], ["O", 0.2811, 0.3605, 0.7218], ["Be", 0.8602, 0.003, 0.9429], ["Hf", 0.1229, 0.9952, 0.82], ["Be", 0.9986, 0.8648, 0.6815], ["Be", 0.4155, 0.0431, 0.7832], ["Be", 0.5422, 0.5378, 0.825], ["Hf", 0.1558, 0.3405, 0.8416], ["O", 0.3439, 0.763, 0.817], ["O", 0.5224, 0.0177, 0.9597], ["O", 0.1687, 0.1477, 0.9122], ["O", 0.8711, 0.0139, 0.9076], ["Be", 0.2994, 0.3158, 0.7949], ["O", 0.9308, 0.263, 0.8231], ["Be", 0.5536, 0.4129, 0.9377], ["Be", 0.4717, 0.1693, 0.9441], ["O", 0.062, 0.9973, 0.8632], ["Be", 0.3428, 0.2533, 0.7317], ["O", 0.5349, 0.1997, 0.7792], ["O", 0.5268, 0.1024, 0.7208], ["O", 0.5112, 0.6669, 0.9123], ["O", 0.1559, 0.1951, 0.8116], ["Be", 0.8905, 0.2898, 0.9445], ["O", 0.045, 0.014, 0.7703], ["O", 0.7874, 0.7869, 0.7597], ["O", 0.426, 0.9293, 0.7656], ["Be", 0.6949, 0.6165, 0.9437], ["O", 0.1577, 0.9034, 0.6702], ["O", 0.3259, 0.1509, 0.9585], ["O", 0.3256, 0.6979, 0.8718], ["O", 0.6391, 0.2917, 0.8324], ["Be", 0.3287, 0.7995, 0.741], ["O", 0.0256, 0.867, 0.9162], ["O", 0.5217, 0.3461, 0.7203], ["Be", 0.171, 0.679, 0.8142], ["Be", 0.9055, 0.2787, 0.7895], ["O", 0.1279, 0.7767, 0.8285], ["O", 0.3624, 0.9516, 0.8633], ["Be", 0.9357, 0.0966, 0.6855], ["Be", 0.8291, 0.7586, 0.7299], ["O", 0.9925, 0.0154, 0.9589], ["Be", 0.4538, 0.792, 0.686], ["Be", 0.1993, 0.5654, 0.8824], ["Hf", 0.5167, 0.5232, 0.8834], ["O", 0.2653, 0.4406, 0.7853], ["Be", 0.5038, 0.3316, 0.7831], ["Be", 0.6388, 0.7157, 0.7759], ["O", 0.2185, 0.8194, 0.7233], ["Be", 0.5049, 0.3068, 0.8418], ["O", 0.482, 0.4814, 0.6751]]}, "definitions": "The barrier for holes is the channel's valence edge less the insulator's, and that for electrons is the insulator's conduction edge less the channel's. By our own rule, the glass's valence edge passes over one filled level for every 20 anions, which in oxides usually puts it 0.2 to 0.7 eV under the highest, and with nitrogen can put it further. Its conduction edge passes over up to as many empty levels that are spread over fewer than ten atoms.", "run_times": ["r²SCAN and HSE06 on the channel's crystal (4 atoms): 11 s on 16 vCPUs (Intel Xeon).", "melt, quench and vibrations of the glass with PET-MAD, 6 runs (141 atoms): 4,063 to 6,472 s each on 4 vCPUs (AMD EPYC).", "r²SCAN relaxation of the glass in the DFT code, 6 runs (141 atoms): 141 to 442 s each on 16 vCPUs (AMD EPYC, Intel Xeon).", "levels of the glass in the DFT code, once with HSE06 and twice with dielectric-dependent PBE0, 6 runs (141 atoms): 190 to 374 s each on 16 vCPUs (AMD EPYC).", "melt and quench of the insulator on the channel with PET-MAD, 10 runs (324 atoms): 1,219 to 5,759 s each on 16 vCPUs (AMD EPYC, Intel Xeon).", "r²SCAN relaxation of the stack in the DFT code, 10 runs (414 atoms): 370 to 693 s each on 16 vCPUs (AMD EPYC, Intel Xeon)."]}